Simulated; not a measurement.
{"formula": "In2Ta3S6", "space_group": "R32", "property": "electric field gradients and quadrupole couplings", "method": {"name": "r²SCAN", "program": "dft", "known_error": "In our tests on 74 crystals, 83 quadrupole couplings of various elements lay typically 10% from the measured ones, and within 25% four times in five, though small ones can be far off."}, "notes": ["The gradients are for atoms at rest. Vzz is the tensor's principal value of largest size. A coupling is the size of eQVzz/h, for the isotope's tabulated quadrupole moment Q (Stone, IAEA, INDC(NDS)-0833, 2021). A site's number counts its element's sites in the structure's order.", "Spin–orbit coupling is left out, which can move the gradients at and beside In and Ta. In our tests it moved some heavy elements' by next to nothing, and Bi's in Bi₂Se₃ by over half."], "caution": "Some of these results are doubtful; see the notes after them.", "structure": {"cell": {"a": 5.793, "c": 25.495}, "sites": [["In", "6c", 0, 0, 0.1419], ["Ta", "3a", 0, 0, 0], ["Ta", "6c", 0, 0, 0.3332], ["S", "18f", -0.0017, 0.331, 0.6058]], "relaxed_in": "r²SCAN", "starting_structure": "a calculated one from the Materials Project"}, "values": {"sites": {"In": {"Vzz_1e21_V_per_m2": -5.47, "asymmetry": 0.0, "Vzz_axis": "along c", "isotope": "115In", "quadrupole_coupling_size_MHz": 102, "highest_NQR_line_MHz": 17.0}, "Ta1": {"Vzz_1e21_V_per_m2": -8.95, "asymmetry": 0.0, "isotope": "181Ta", "quadrupole_coupling_size_MHz": 686, "highest_NQR_line_MHz": 147}, "Ta2": {"Vzz_1e21_V_per_m2": -6.26, "asymmetry": 0.0, "isotope": "181Ta", "quadrupole_coupling_size_MHz": 480, "highest_NQR_line_MHz": 103}, "S": {"Vzz_1e21_V_per_m2": 2.29, "asymmetry": 0.59, "isotope": "33S", "quadrupole_coupling_size_MHz": 3.83, "highest_NQR_line_MHz": 2.02}}}, "ground_state": {"method": "r²SCAN", "program": "dft", "energy_above_hull_meV_per_atom": 0, "magnetic_order": "none"}, "notes_on_the_results": {"notes": ["By Löwdin's projections, In's p orbital along the axis of Vzz holds 0.43 electrons, and the two across it 0.36 each on average. These counts move charge from anions to cations, so they compare only between sites with like neighbours, and to about 0.03 electron. In our tests an imbalance of under 0.2 electron followed the gradient poorly.", "At Ta1, Ta2 and S, a coarser mesh of k-points may change the gradient by up to a quarter, or by 0.04 × 10²¹ V/m² where it is small.", "The remaining notes are on the crystal's structure and ground state.", "The crystal's relaxation moved far from the starting structure."]}, "run_times": {"this_property": ["r²SCAN single point with electric field gradients (11 atoms, 864 k-points): 18 s on 16 vCPUs (AMD EPYC).", "r²SCAN single point with electric field gradients (11 atoms, 392 k-points): 20 s on 4 vCPUs (AMD EPYC).", "r²SCAN single point (11 atoms, 392 k-points): 25 s on 4 vCPUs (AMD EPYC).", "Together these used 7.8 vCPU-minutes."]}}